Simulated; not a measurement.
{"formula": "C5H9Cl2N3", "space_group": "P2_1/c", "property": "effective masses", "method": {"name": "r²SCAN+rVV10 without spin–orbit coupling or phonons, as the bare bands' conductivity masses, averaged over each edge's carriers at 300 K", "program": "The DFT code and BoltzTraP2 26.3.1"}, "notes": ["A carrier's mass is the harmonic mean over directions.", "The distance to the next band is the least at one k-point, among the states within 0.1 eV of the edge.", "Values are capped at 50 mₑ. A heavier mass is only rough, and the interpolation's noise can make it far too light.", "The remaining notes are on the crystal's structure and ground state.", "In a crystal of molecules, the gap in r²SCAN+rVV10 was typically 35 to 45% narrower than by G₀W₀ in our tests."], "structure": {"cell": {"a": 7.164, "b": 8.573, "c": 13.986, "beta": 116.74}, "sites": [["C", "4e", -0.0006, 0.2134, 0.1014], ["C", "4e", 0.0558, 0.0216, 0.6602], ["C", "4e", 0.1206, 0.3229, 0.1757], ["C", "4e", 0.1871, 0.7562, 0.4868], ["C", "4e", 0.246, 0.5904, 0.9978], ["H", "4e", 0.0495, 0.0927, 0.1128], ["H", "4e", 0.1386, 0.7117, 0.2018], ["H", "4e", 0.1755, 0.132, 0.4364], ["H", "4e", 0.2628, 0.2114, 0.7446], ["H", "4e", 0.2832, 0.6706, 0.5448], ["H", "4e", 0.3409, -0.0008, 0.8717], ["H", "4e", 0.3873, 0.5443, 0.0628], ["H", "4e", 0.4141, 0.6792, 0.3463], ["H", "4e", 0.4614, 0.5208, 0.2886], ["N", "4e", 0.1238, 0.0162, 0.4261], ["N", "4e", 0.1563, 0.5982, 0.2271], ["N", "4e", 0.3552, 0.5714, 0.3134], ["Cl", "4e", 0.2742, 0.1483, 0.9629], ["Cl", "4e", 0.3516, 0.5725, 0.7677]], "relaxed_in": "r²SCAN+rVV10", "starting_structure": "a measured one from the Crystallography Open Database"}, "values": {"electron_mass_mₑ": 6.5, "electron_masses_by_direction_mₑ": {"at 2° from c": 3.7, "along b": 5.7, "at 2° from the normal to the bc plane": "over 50"}, "electron_density_of_states_mass_mₑ": 7.8, "effective_density_of_conduction_states_at_300_K_per_cm3": 5.4e+20, "conduction_bottom_at": "Γ", "distance_to_the_next_conduction_band_eV": 0.0, "hole_mass_mₑ": 6.0, "hole_masses_by_direction_mₑ": {"at 3° from the normal to the bc plane": 4.1, "along b": 5.5, "at 3° from c": 13}, "hole_density_of_states_mass_mₑ": 6.6, "effective_density_of_valence_states_at_300_K_per_cm3": 4.3e+20, "valence_top_at": "Γ", "distance_to_the_next_valence_band_eV": 0.0}, "ground_state": {"method": "r²SCAN+rVV10", "program": "dft", "energy_above_hull_meV_per_atom": 229, "magnetic_order": "none"}, "notes_on_the_results": {"notes": ["Electrons, whose edge lies at Γ: 3.69 mₑ at 2° from c, 5.71 along b and 58 at 2° from the normal to the bc plane, with a harmonic mean of 6.47. Their density-of-states mass, with all bands and valleys, is 7.77 mₑ. At the edge's own wavevector, the next band lies 0.13 eV higher. Among the states within 0.1 eV of the edge, that vertical distance falls to zero.", "The remaining notes are on the crystal's structure and ground state.", "Another structure of this formula, a measured one (COD 2220627) in space group P2_1/c too, made of separate Cl and C₅H₉N₃ groups whose atoms are bonded differently, lies 76 meV per atom below the crystal."], "on_the_method": {"known_error": "We have no test on crystals of molecules or on bands as narrow as its electrons' and holes', whose masses depend strongly on the functional, and whose real carriers often hop as small polarons."}}, "run_times": {"this_property": ["r²SCAN+rVV10 single point with band energies, 6 runs (76 atoms, 18 k-points): from 6 s (bands at 2 k-points) to 2.0 min (bands at 320 k-points) on 16 vCPUs, summing to 6.2 min.", "BoltzTraP2, band interpolation and Boltzmann transport (76 atoms, 8 bands, 418 irreducible k-points): 3 s on 4 vCPUs (AMD EPYC).", "Together these used 1.7 vCPU-hours."]}}